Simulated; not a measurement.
{"formula": "HfV2", "space_group": "I4_122", "property": "Bader charges", "method": {"name": "r²SCAN, with Bader's analysis of the density", "program": "our DFT code", "known_error": "In our tests on over 100 crystals, our DFT code's and VASP's mean charges of an element differed by 0.01 e in the median, and by about 0.3 e at most, in perchlorates, where our DFT code's match a calculation with all the electrons."}, "notes": ["A Bader charge is not an oxidation state: in a salt it's usually smaller, and in an alloy it also counts how the atoms share the space.", "Our own script averages the atoms' charges, and gives any maximum of the density on a bond between two like atoms of a non-metal or metalloid to those atoms.", "Electrons between the atoms, as in an electride, count as an atom's unless the density has a maximum there.", "The values leave out spin–orbit coupling.", "The remaining notes are on the crystal's structure and ground state.", "A real form can lie above another if it is made at high pressure or temperature. DFT can also misrank two forms, as r²SCAN puts rutile above anatase, and hcp Co above bcc.", "r²SCAN can give a metal moments that are too large, or that the real one lacks, and can choose the wrong order."], "caution": "The crystal's structure or ground state is in some doubt; see the notes after the results.", "values": {"mean_charges_e": {"Hf": 0.93, "V": -0.47}, "mean_basin_volumes_Å3": {"Hf": 16.9, "V": 16.7}}, "structure": {"cell": {"a": 5.403, "c": 6.892}, "sites": [["Hf", "4a", 0, 0, 0], ["V", "8f", 0.5083, 0.25, 0.125]], "relaxed_in": "r²SCAN", "starting_structure": "a measured one from the Crystallography Open Database"}, "ground_state": {"method": "r²SCAN", "program": "our DFT code", "energy_above_hull_meV_per_atom": 29, "magnetic_order": "antiferromagnetic"}, "notes_on_the_results": {"notes": ["The remaining notes are on the crystal's structure and ground state.", "The crystal's structure is within 0.1 Å of space group I4_1/amd.", "The crystal's relaxation began in space group Fd-3m with 6 atoms in the primitive cell, and didn't keep that symmetry.", "Another structure of this formula, one built by analogy with a form of ZrV₂, in space group P6_3/mmc, lies 8 meV per atom below the crystal.", "Against the structure on which the magnetic orders were first compared, the lowest one's relaxation strains the crystal by up to 6.9% and shifts atoms by up to 0.04 Å."]}, "run_times": {"this_property": ["Our DFT code, r²SCAN single point with Bader charges (12 atoms, 567 k-points, spin-polarised): 28 s on 16 vCPUs (AMD EPYC)."]}}